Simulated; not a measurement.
{"formula": "Rb2KNaCl4", "space_group": "Imma", "property": "Bader charges", "method": {"name": "r²SCAN+rVV10, with Bader's analysis of the density", "program": "our DFT code", "known_error": "In our tests on over 100 crystals, our DFT code's and VASP's mean charges of an element differed by 0.01 e in the median, and by about 0.3 e at most, in perchlorates, where our DFT code's match a calculation with all the electrons."}, "notes": ["A Bader charge is not an oxidation state: in a salt it's usually smaller, and in an alloy it also counts how the atoms share the space.", "Our own script averages the atoms' charges, and gives any maximum of the density on a bond between two like atoms of a non-metal or metalloid to those atoms.", "The remaining notes are on the crystal's structure and ground state.", "The gap of a halide in r²SCAN+rVV10 is typically 25 to 35% too narrow, by our tests."], "values": {"mean_charges_e": {"Rb": 0.84, "K": 0.84, "Na": 0.9, "Cl": -0.86}, "mean_basin_volumes_Å3": {"Rb": 28.1, "K": 20.6, "Na": 10.3, "Cl": 38.6}}, "structure": {"cell": {"a": 8.783, "b": 8.863, "c": 12.458}, "sites": [["Rb", "4a", 0, 0, 0], ["Rb", "4c", 0.25, 0.25, 0.25], ["K", "4b", 0, 0, 0.5], ["Na", "4d", 0.25, 0.25, 0.75], ["Cl", "8h", 0, 0.026, 0.7457], ["Cl", "8i", 0.2408, 0.25, 0.5154]], "relaxed_in": "r²SCAN+rVV10", "starting_structure": "a calculated one from the Alexandria database"}, "ground_state": {"method": "r²SCAN+rVV10", "program": "our DFT code", "energy_above_hull_meV_per_atom": 33, "magnetic_order": "none"}, "run_times": {"this_property": ["Our DFT code, r²SCAN+rVV10 single point with Bader charges (16 atoms, 72 k-points): 49 s on 4 vCPUs (Intel Xeon)."]}}